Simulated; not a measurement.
{"formula": "Zn4O3S", "space_group": "I-42m", "property": "band gap under pressure", "method": {"name": "r²SCAN, from cells of slightly less and more volume with the shape and atoms relaxed, at 0 K", "program": "dft", "known_error": "In our tests of r²SCAN on nine mostly stiff crystals without moments, the gap's dE/d ln V was on average 1.0 eV from the measured one and its dE/dP 7 meV per GPa, though a soft crystal's error per GPa can be many times that."}, "notes": ["The remaining notes are on the crystal's structure and ground state.", "The gap of an oxide of Zn, Cd, In or tetravalent Sn in r²SCAN is often half the real one."], "structure": {"cell": {"a": 4.782, "c": 9.38}, "sites": [["Zn", "8i", 0.2231, 0.2231, 0.1367], ["O", "2a", 0, 0, 0], ["O", "4d", 0, 0.5, 0.25], ["S", "2b", 0, 0, 0.5]], "relaxed_in": "r²SCAN", "starting_structure": "a calculated one from the Open Quantum Materials Database"}, "values": {"gap_slope_with_pressure_meV_per_GPa": 15.4, "gap_slope_with_log_volume_eV": -1.94, "least_direct_gap_slope_with_log_volume_eV": -1.94, "hydrostatic_bulk_modulus_GPa": 126}, "ground_state": {"method": "r²SCAN", "program": "dft", "energy_above_hull_meV_per_atom": 68, "band_gap_eV": 1.33, "magnetic_order": "none"}, "notes_on_the_results": {"notes": ["With 2% less and more volume (steps of 0.02 in ln V), and the shape and atoms relaxed, the pressure changes by +2.64 and −2.42 GPa, which is a bulk modulus of 126 GPa. Each 1% of volume changes a by 0.31% and c by 0.39%.", "The r²SCAN gap changes by +39 meV when squeezed and by −39 meV when stretched, so dE/d ln V is −1.94 eV and dE/dP is 15.4 meV per GPa.", "The gap stays direct, so the least direct gap has nearly the same slope."]}, "run_times": {"this_property": ["r²SCAN relaxation in a fixed cell, 5 runs (8 atoms, 400 k-points): from 10 s (1 step) to 19 s (3 steps) on 4 vCPUs (AMD EPYC), summing to 72 s.", "r²SCAN single point with band energies, 3 runs (8 atoms, bands at 39 k-points): from 9 s (75 k-points) to 10 s (5×5×5 k-mesh) on 4 vCPUs (AMD EPYC), summing to 29 s.", "Together these used 6.7 vCPU-minutes."]}}